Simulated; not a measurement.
{"material": "amorphous SiO₂/largely crystalline HfO₂ with an oxide layer of 75% Li and 25% Mo", "family": "dipole layers between amorphous silica and largely crystalline hafnia", "design": {"dopant": "Mo", "codopant": "Li", "share": 75}, "added_cations_1e14_per_cm2": {"Li": 5.44, "Mo": 1.81}, "method": "Learned potentials made this structure. NEP89 quenched the two films, and PET-MAD relaxed them, and then, with every mass set to 25 u, melted the middle of the stack at 5000 K, held it at 3200 K for 4.5 ps, cooled it to 1400 K in 9 ps and then to 100 K, and relaxed it. r²SCAN at 500 eV (PAW, Γ point, dipole correction) then relaxed it for up to 12 steps, towards 0.12 eV/Å. Atoms tagged 0 stayed where the potentials put them, and those tagged 2 moved as one body. The undoped stacks' and crystalline oxides' values were calculated beforehand in the DFT code, with the same PAW files. A threshold shift is the vacuum step of a blank, which is the same stack with a layer of HfO₂, less this stack's.", "check_against_measurements": "This method missed its check: for six elements, differences between mean shifts were 0.32 V off, where 0.25 was allowed and predicting no change gives 0.44. That supports a large change's direction, and not its size. The other quantities are unchecked. No measured shift was compared for Li. No measured shift was compared for Mo.", "limits": "There is no silicon channel, gate metal or fixed charge, and the layer was put at the interface by hand. The potentials have no explicit long-range electrostatics. PET-MAD's energies favour large dipoles more than r²SCAN's do, so it probably exaggerates differences between layers. The slab's free faces can set its gap. The melt's height is fixed by an assumed volume for each oxide, which the added thickness mostly repeats.", "note": "This is one small glass. Its step scatters from glass to glass by 0.6 to 1.2 V, depending on the layer, so only the mean of many is a prediction. A state's shares are as the DFT code divides it among the atoms, and another division would give other shares.", "zero_of_the_shifts": "The blank only adds HfO₂ to HfO₂, which should shift nothing, yet its vacuum step lies 0.26 ± 0.05 V from that of the stack with no layer, for an unknown cause. So the zero of these shifts is unsure by about that much, and those from the blank were mostly more negative than the measured ones.", "threshold_shift_of_all_cells_V": {"mean": -0.818, "standard_error": 0.082, "cells": 128, "mean_from_the_stack_with_no_layer": -0.553}, "r2SCAN": {"vacuum_step_hafnia_less_silica_eV": -1.15, "slab_gap_eV": 1.791, "highest_filled_state_shares": {"O": 0.93, "Si": 0.06, "Hf": 0.0, "Li": 0.02, "Mo": 0.0}, "lowest_empty_state_shares": {"O": 0.37, "Si": 0.0, "Hf": 0.04, "Li": 0.0, "Mo": 0.59}, "threshold_shift_V": 0.416, "largest_force_left_eV_per_angstrom": 0.072, "dopants": {"Li": {"effective_coordination_number": 2.86, "oxygen_bond_angstrom": 1.931, "share_of_its_oxygens_on_Si": 0.47, "share_of_its_oxygens_on_Hf": 0.53}, "Mo": {"effective_coordination_number": 4.36, "oxygen_bond_angstrom": 1.853, "share_of_its_oxygens_on_Si": 0.0, "share_of_its_oxygens_on_Hf": 0.78}}, "Si_O_Si_bridges": 45, "oxygens_on_one_Si": 6, "O_O_bonds": 0}, "structure_from_the_learned_potentials": {"cell_angstrom": [10.5, 10.5, 28.0], "elements": "O O Si O O O O O O O Si O O O Si Si O O Si Si O O Si Si O O Si O Si Si O Si Si Si Si Si O Si Si O Si O Si O O O O O Si O O O O O O Si O O O O O O O Si O O Si O O O O O O Hf Hf Hf O O O Hf O O O O O Hf O O O Hf Hf Hf O O O Hf O O O O O Hf O O O O O O O Hf O O O O Hf O Hf O O Hf Hf O O O Hf O O O O O Hf O Hf Hf Hf Hf O Hf O O O Hf O Hf O O O Li Mo Mo O O Li O O Li O O Li Li Li", "tags": "10100010110100101111011010000011100011111111101011110000100000100001011122112221211122111112122221211212212122121111121221112222222111121112222111111111111111111", "positions_angstrom": [[8.589, 8.101, 9.951], [10.096, 2.97, 5.975], [1.054, 9.691, 11.158], [10.276, 7.886, 8.098], [8.275, 9.634, 7.455], [0.673, 5.413, 7.217], [8.115, 4.352, 10.372], [6.567, 9.819, 5.31], [1.11, 6.281, 9.633], [9.915, 2.605, 10.817], [7.968, 6.648, 6.324], [6.208, 6.275, 13.369], [10.433, 0.871, 7.52], [6.603, 4.826, 8.316], [6.376, 7.233, 12.09], [10.237, 1.318, 5.965], [3.881, 3.847, 13.094], [7.824, 1.853, 9.402], [7.329, 0.459, 10.146], [2.069, 5.439, 10.655], [8.426, 7.992, 5.468], [3.868, 2.172, 11.085], [4.816, 3.173, 12.026], [3.906, 7.888, 7.874], [3.266, 6.504, 11.038], [9.047, 0.356, 5.341], [1.273, 0.52, 8.351], [5.052, 3.951, 6.495], [8.095, 9.594, 5.842], [8.754, 8.41, 8.407], [5.58, 4.048, 10.847], [3.703, 8.042, 10.965], [3.204, 2.658, 9.677], [2.573, 0.771, 5.811], [4.541, 2.48, 6.945], [5.128, 10.182, 5.975], [2.535, 9.08, 11.437], [10.085, 1.736, 12.179], [8.859, 8.835, 11.337], [7.719, 8.178, 12.295], [6.634, 4.92, 9.998], [5.07, 8.203, 11.849], [6.977, 1.214, 12.964], [2.742, 4.207, 9.792], [1.266, 4.969, 11.913], [2.347, 10.496, 7.246], [6.489, 0.784, 11.49], [4.578, 6.407, 7.725], [8.853, 3.07, 9.675], [2.379, 4.534, 15.856], [6.498, 6.449, 10.615], [6.623, 9.86, 9.31], [7.896, 7.128, 7.893], [5.435, 1.147, 6.657], [3.135, 2.264, 6.149], [9.962, 4.317, 6.937], [8.736, 10.406, 10.911], [4.354, 2.448, 8.552], [2.32, 7.533, 7.635], [6.473, 6.124, 5.967], [8.878, 5.3, 6.214], [1.109, 0.936, 5.13], [4.152, 8.375, 9.406], [0.96, 6.769, 8.111], [9.624, 3.639, 8.384], [4.681, 8.892, 6.86], [5.628, 5.337, 7.118], [1.92, 1.78, 9.162], [3.78, 10.468, 5.051], [10.422, 8.641, 11.73], [6.718, 0.125, 14.117], [0.938, 9.956, 9.546], [5.762, 5.887, 20.938], [7.016, 2.385, 22.52], [10.149, 2.223, 15.164], [5.677, 2.544, 18.802], [8.485, 5.889, 21.125], [5.762, 2.386, 20.938], [5.724, 0.636, 22.894], [5.672, 6.112, 15.298], [5.723, 7.642, 22.894], [4.066, 2.498, 17.336], [8.804, 3.65, 15.495], [9.481, 5.879, 17.332], [0.47, 4.138, 22.886], [9.601, 7.638, 21.413], [0.258, 2.756, 13.259], [9.162, 8.89, 17.271], [9.842, 4.11, 19.227], [2.774, 0.612, 16.592], [8.646, 0.552, 17.464], [7.019, 9.384, 22.52], [5.058, 0.699, 19.337], [3.237, 2.388, 21.134], [5.765, 9.383, 20.936], [9.599, 4.138, 21.412], [0.47, 0.637, 22.887], [7.354, 2.14, 17.698], [8.486, 9.387, 21.126], [4.524, 4.219, 19.224], [4.379, 5.998, 17.311], [4.349, 7.64, 21.424], [7.133, 5.733, 16.695], [8.166, 7.636, 22.943], [2.911, 4.138, 22.946], [1.959, 9.253, 16.378], [5.723, 4.14, 22.895], [1.536, 1.778, 15.651], [8.164, 4.138, 22.938], [1.761, 9.386, 22.519], [1.947, 3.958, 18.345], [0.469, 7.637, 22.887], [9.584, 7.404, 15.159], [9.447, 0.435, 15.648], [5.91, 5.977, 18.793], [6.799, 10.135, 17.226], [0.73, 2.331, 18.86], [0.512, 5.882, 20.93], [7.008, 4.293, 18.866], [1.763, 5.885, 22.518], [7.018, 5.888, 22.519], [6.967, 7.655, 18.553], [4.324, 0.615, 15.285], [9.932, 2.389, 17.312], [9.6, 0.638, 21.414], [3.234, 9.39, 21.134], [2.91, 0.638, 22.949], [3.235, 5.889, 21.132], [0.509, 2.386, 20.932], [8.166, 0.636, 22.941], [4.35, 0.638, 21.425], [9.719, 0.634, 19.197], [8.488, 4.007, 17.434], [3.268, 7.888, 17.142], [5.749, 9.286, 18.849], [4.351, 4.14, 21.422], [4.346, 9.568, 17.397], [5.665, 9.709, 15.548], [4.449, 7.7, 19.223], [0.511, 9.383, 20.932], [8.482, 2.387, 21.125], [1.763, 2.387, 22.518], [2.909, 7.638, 22.947], [0.366, 5.972, 18.849], [2.004, 0.953, 18.432], [1.843, 6.842, 17.955], [8.628, 1.536, 12.984], [4.688, 2.79, 14.576], [3.449, 4.249, 17.134], [8.538, 7.389, 16.501], [5.995, 2.532, 13.08], [0.687, 0.554, 11.982], [0.11, 9.231, 15.726], [9.924, 7.56, 19.396], [4.483, 7.814, 15.43], [0.177, 9.276, 19.099], [7.018, 7.927, 15.597], [4.967, 4.285, 15.74], [6.205, 8.148, 9.422], [10.124, 4.409, 12.142], [2.064, 3.871, 13.167]]}, "structure_after_r2SCAN": {"cell_angstrom": [10.5, 10.5, 28.0], "elements": "O O Si O O O O O O O Si O O O Si Si O O Si Si O O Si Si O O Si O Si Si O Si Si Si Si Si O Si Si O Si O Si O O O O O Si O O O O O O Si O O O O O O O Si O O Si O O O O O O Hf Hf Hf O O O Hf O O O O O Hf O O O Hf Hf Hf O O O Hf O O O O O Hf O O O O O O O Hf O O O O Hf O Hf O O Hf Hf O O O Hf O O O O O Hf O Hf Hf Hf Hf O Hf O O O Hf O Hf O O O Li Mo Mo O O Li O O Li O O Li Li Li", "tags": "10100010110100101111011010000011100011111111101011110000100000100001011122112221211122111112122221211212212122121111121221112222222111121112222111111111111111111", "positions_angstrom": [[8.541, 8.181, 9.951], [10.096, 2.97, 5.975], [1.009, 9.786, 11.178], [10.276, 7.886, 8.098], [8.275, 9.634, 7.455], [0.673, 5.413, 7.217], [8.11, 4.411, 10.381], [6.567, 9.819, 5.31], [1.083, 6.307, 9.637], [9.943, 2.688, 10.765], [7.968, 6.648, 6.324], [6.167, 6.52, 13.418], [10.433, 0.871, 7.52], [6.603, 4.826, 8.316], [6.344, 7.364, 12.07], [10.237, 1.318, 5.965], [3.859, 4.074, 13.051], [7.79, 1.937, 9.355], [7.247, 0.563, 10.09], [2.068, 5.485, 10.641], [8.426, 7.992, 5.468], [3.816, 2.289, 11.109], [4.76, 3.343, 11.989], [3.906, 7.888, 7.874], [3.249, 6.57, 11.016], [9.047, 0.356, 5.341], [1.273, 0.52, 8.351], [5.052, 3.951, 6.495], [8.095, 9.594, 5.842], [8.754, 8.41, 8.407], [5.52, 4.157, 10.772], [3.65, 8.117, 10.946], [3.188, 2.698, 9.66], [2.573, 0.771, 5.811], [4.541, 2.48, 6.945], [5.128, 10.182, 5.975], [2.487, 9.149, 11.452], [10.057, 1.876, 12.17], [8.805, 8.955, 11.317], [7.673, 8.312, 12.281], [6.633, 4.998, 9.986], [5.039, 8.311, 11.781], [6.931, 1.462, 12.825], [2.721, 4.255, 9.76], [1.247, 5.053, 11.901], [2.347, 10.496, 7.246], [6.387, 0.972, 11.397], [4.578, 6.407, 7.725], [8.832, 3.118, 9.663], [2.422, 5.559, 15.917], [6.508, 6.521, 10.634], [6.527, 9.978, 9.256], [7.896, 7.128, 7.893], [5.435, 1.147, 6.657], [3.135, 2.264, 6.149], [9.962, 4.317, 6.937], [8.64, 10.502, 10.872], [4.354, 2.448, 8.552], [2.32, 7.533, 7.635], [6.473, 6.124, 5.967], [8.878, 5.3, 6.214], [1.109, 0.936, 5.13], [4.104, 8.431, 9.39], [0.96, 6.769, 8.111], [9.624, 3.639, 8.384], [4.681, 8.892, 6.86], [5.628, 5.337, 7.118], [1.924, 1.791, 9.154], [3.78, 10.468, 5.051], [10.358, 8.756, 11.735], [6.694, 0.402, 14.002], [0.902, 9.992, 9.56], [5.845, 6.637, 20.906], [7.1, 3.135, 22.488], [10.208, 2.971, 15.198], [5.68, 3.279, 18.743], [8.568, 6.639, 21.093], [5.846, 3.136, 20.906], [5.808, 1.386, 22.862], [5.678, 6.75, 15.332], [5.806, 8.392, 22.862], [4.026, 3.237, 17.356], [8.918, 4.431, 15.484], [9.488, 6.635, 17.35], [0.553, 4.888, 22.854], [9.684, 8.388, 21.381], [0.209, 2.935, 13.217], [9.144, 9.672, 17.279], [9.894, 4.867, 19.194], [2.804, 1.435, 16.55], [8.623, 1.274, 17.451], [7.102, 10.134, 22.488], [5.058, 1.418, 19.262], [3.32, 3.138, 21.102], [5.848, 10.133, 20.904], [9.682, 4.888, 21.38], [0.554, 1.387, 22.855], [7.334, 2.874, 17.629], [8.57, 10.137, 21.094], [4.545, 5.007, 19.138], [4.432, 6.813, 17.241], [4.432, 8.39, 21.392], [7.145, 6.381, 16.738], [8.249, 8.386, 22.911], [2.994, 4.888, 22.914], [1.878, 10.124, 16.088], [5.806, 4.89, 22.863], [1.643, 2.709, 15.657], [8.247, 4.888, 22.906], [1.845, 10.136, 22.487], [1.957, 4.682, 18.303], [0.552, 8.388, 22.855], [9.508, 8.182, 15.217], [9.423, 1.216, 15.622], [5.958, 6.734, 18.767], [6.746, 10.845, 17.179], [0.761, 3.071, 18.829], [0.596, 6.632, 20.898], [7.033, 4.993, 18.892], [1.846, 6.635, 22.486], [7.101, 6.638, 22.487], [7.038, 8.407, 18.441], [4.419, 1.339, 15.337], [9.922, 3.092, 17.327], [9.683, 1.388, 21.382], [3.318, 10.14, 21.102], [2.994, 1.388, 22.917], [3.318, 6.639, 21.1], [0.593, 3.136, 20.9], [8.249, 1.386, 22.909], [4.434, 1.388, 21.393], [9.71, 1.372, 19.18], [8.511, 4.73, 17.454], [3.044, 8.631, 16.663], [5.705, 9.978, 18.804], [4.434, 4.89, 21.39], [4.244, 10.051, 17.339], [5.636, 10.3, 15.519], [4.64, 8.342, 19.334], [0.595, 10.133, 20.9], [8.566, 3.137, 21.093], [1.847, 3.137, 22.486], [2.992, 8.388, 22.915], [0.441, 6.729, 18.815], [1.971, 1.637, 18.368], [1.872, 7.629, 17.847], [8.547, 1.765, 12.812], [4.79, 3.336, 14.592], [3.49, 5.06, 17.14], [8.499, 8.118, 16.594], [5.989, 2.783, 13.003], [0.637, 0.658, 12.0], [-0.04, 10.011, 15.616], [10.021, 8.316, 19.352], [4.438, 8.464, 15.153], [0.203, 10.07, 19.079], [6.94, 8.531, 15.651], [4.967, 4.911, 15.789], [6.14, 8.286, 9.482], [10.058, 4.554, 11.892], [2.048, 3.961, 13.124]]}, "run_times": ["melt and quench of 2 cells with the learned potential PET-MAD, 64 runs (161 atoms): 2,026 to 5,312 s each on 4 vCPUs (AMD EPYC, Intel Xeon).", "r²SCAN relaxation, 128 runs (161 atoms): 101 to 1,311 s each on 16 vCPUs (AMD EPYC, Intel Xeon).", "HSE06 single point, 4 runs (161 atoms): 416 to 1,036 s each on 16 vCPUs (AMD EPYC, Intel Xeon)."]}